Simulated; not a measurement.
{"formula": "Ti2FePt2CuAl2", "space_group": "P-4m2", "property": "plasma frequency and Fermi velocity", "method": {"name": "r²SCAN", "program": "The DFT code and BoltzTraP2 26.3.1", "known_error": "In our tests on 28 metals, its plasma frequencies missed the measured ones by 13% in the median and were mostly too high, most of all in the magnets Fe and FeSn, at 1.7 and 2.6 times the measured."}, "notes": ["BoltzTraP2 interpolated the bands from 100 irreducible k-points. The sums over the Fermi surface are at 300 K, without spin–orbit coupling. The plasma frequency is Drude's, unscreened. All electrons are taken to have one mean free path λ, which isn't calculated. Correlations that make electrons heavier are left out.", "These are the figures of the magnetic order that is given, and can change much with that order.", "The remaining notes are on the crystal's structure and ground state.", "r²SCAN can give a metal moments that are too large, or that the real one lacks, and can choose the wrong order."], "structure": {"cell": {"a": 4.306, "c": 6.102}, "sites": [["Ti", "2g", 0, 0.5, 0.2451], ["Fe", "1a", 0, 0, 0], ["Pt", "1b", 0.5, 0.5, 0], ["Pt", "1d", 0, 0, 0.5], ["Cu", "1c", 0.5, 0.5, 0.5], ["Al", "2g", 0, 0.5, 0.7509]], "relaxed_in": "r²SCAN", "starting_structure": "a calculated one from the Open Quantum Materials Database"}, "values": {"plasma_frequency_eV": 3.02, "rms_fermi_velocity_1e5_m_per_s": 3.22, "resistivity_times_mean_free_path_1e-16_ohm_m2": 18.5, "lowest_plasma_frequency_eV": 3.02, "highest_plasma_frequency_eV": 3.03, "resistivity_times_mean_free_path_along_best_axis_1e-16_ohm_m2": 18.4, "resistivity_times_mean_free_path_along_worst_axis_1e-16_ohm_m2": 18.6}, "ground_state": {"method": "r²SCAN", "program": "dft", "energy_above_hull_meV_per_atom": 0, "magnetic_order": "antiferromagnetic"}, "notes_on_the_results": {"notes": ["The plasma frequency is 3.02 eV in the ab plane and 3.03 along c, with a root mean square of 3.02. On their own k-mesh, these sums have 0.47 states per eV and atom at the Fermi level.", "The resistivity times λ is 18.4 × 10⁻¹⁶ Ω m² in the ab plane and 18.6 along c, with a harmonic mean of 18.5."]}, "run_times": {"this_property": ["r²SCAN single point with band energies, 3 runs (16 atoms, 392 k-points, spin-polarised): from 40 s (bands at 45 k-points) to 1.8 min (bands at 320 k-points) on 16 vCPUs (AMD EPYC), summing to 3.4 min.", "BoltzTraP2, band interpolation and Boltzmann transport, 2 runs (16 atoms, 18 bands): 3 s (45 irreducible k-points) and 3 s (100 irreducible k-points) on 4 vCPUs (AMD EPYC).", "Together these used 55 vCPU-minutes."]}}